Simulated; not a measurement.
{"formula": "Zn2InGa6", "space_group": "P4/mmm", "property": "plasma frequency and Fermi velocity", "method": {"name": "r²SCAN", "program": "The DFT code and BoltzTraP2 26.3.1", "known_error": "In our tests on 28 metals, its plasma frequencies missed the measured ones by 13% in the median and were mostly too high, most of all in the magnets Fe and FeSn, at 1.7 and 2.6 times the measured."}, "notes": ["BoltzTraP2 interpolated the bands from 1956 irreducible k-points. The sums over the Fermi surface are at 300 K, without spin–orbit coupling. The plasma frequency is Drude's, unscreened. All electrons are taken to have one mean free path λ, which isn't calculated. Correlations that make electrons heavier are left out."], "structure": {"cell": {"a": 3.923, "c": 10.726}, "sites": [["Zn", "2g", 0, 0, 0.1154], ["In", "1c", 0.5, 0.5, 0], ["Ga", "1b", 0, 0, 0.5], ["Ga", "1d", 0.5, 0.5, 0.5], ["Ga", "4i", 0, 0.5, 0.286]], "relaxed_in": "r²SCAN", "starting_structure": "a calculated one from the Alexandria database"}, "values": {"plasma_frequency_eV": 9.49, "rms_fermi_velocity_1e5_m_per_s": 13.2, "resistivity_times_mean_free_path_1e-16_ohm_m2": 7.46, "lowest_plasma_frequency_eV": 8.35, "highest_plasma_frequency_eV": 10.02, "resistivity_times_mean_free_path_along_best_axis_1e-16_ohm_m2": 6.79, "resistivity_times_mean_free_path_along_worst_axis_1e-16_ohm_m2": 9.29}, "ground_state": {"method": "r²SCAN", "program": "dft", "energy_above_hull_meV_per_atom": 117, "magnetic_order": "none"}, "notes_on_the_results": {"notes": ["The plasma frequency is 10.02 eV in the ab plane and 8.35 along c, with a root mean square of 9.49. On their own k-mesh, these sums have 0.36 states per eV and atom at the Fermi level.", "The resistivity times λ is 6.79 × 10⁻¹⁶ Ω m² in the ab plane and 9.29 along c, with a harmonic mean of 7.46."]}, "run_times": {"this_property": ["r²SCAN single point with band energies (9 atoms, 256 k-points, bands at 56 k-points): 10 s on 4 vCPUs (AMD EPYC).", "r²SCAN single point with band energies, 9 runs (9 atoms, 256 k-points): from 5 s (bands at 132 k-points) to 28 s (bands at 814 k-points) on 16 vCPUs, summing to 2.0 min.", "BoltzTraP2, band interpolation and Boltzmann transport, 5 runs (9 atoms): from 14 s (11 bands, 132 irreducible k-points) to 38 s (11 bands, 1,956 irreducible k-points) on 4 vCPUs (Intel Xeon), summing to 1.8 min.", "Together these used 39 vCPU-minutes."]}}